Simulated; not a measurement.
{"formula": "SnNb2O6", "space_group": "C2/c", "property": "point defect", "of": {"defect": "N on O's site", "site": ["O", "8f", 0.2192, 0.0607, 0.3508]}, "method": {"name": "r²SCAN supercell at one k-point, searched from several starting structures in PBEsol, corrected for its size, and set against HSE06's band edges", "program": "VASP 6.6.1, with our DFT code for the band edges and the permittivity, and pydefect 0.10.1 for the correction", "known_error": "Twenty-four acceptors' levels were 0.26 eV from measured ones on average, and mostly too deep, and localised holes were up to 0.8 eV too deep; formation energies were 0.5 eV off for Schottky and Frenkel pairs, nearly all in halides, and a like calculation of neutral oxygen vacancies was 0.8 eV off."}, "notes": ["N₂ and O₂ are taken as no richer than at 1000 K and 1 bar, and all else is at 0 K.", "Only the nearest neighbours are listed, so longer bonds may be left out. In such a compound of Nb, HSE06's gap may be too wide as well as too narrow, and the levels' depths err with it. The edges' error also passes into the formation energies of charged states, and of those with a shallow or localised carrier.", "The remaining notes are on the crystal's structure and ground state.", "The gap in r²SCAN is typically 20 to 30% too narrow, by our tests."], "caution": "Some of these results are doubtful; see the notes after them.", "values": {"host_band_gap_eV": 2.5, "stable_charges": [0, -1], "further_charges_may_be_stable": true, "transition_levels": [{"charges": "0/-1", "above_valence_band_eV": 0.44, "below_conduction_band_eV": 2.06, "kind": "hole localised at the defect"}], "formation_energy_with_fermi_level_at_valence_band_top_eV": {"0": 2.52, "-1": 2.96}, "formation_energy_with_fermi_level_in_mid_gap_eV": 1.7, "growth_for_these_energies": {"favours_the_defect": "most", "chemical_potentials_from_elements_at_0_K_eV": {"N": -1.03, "O": -3.06}, "in_equilibrium_with": ["N₂ gas at 1000 K and 1 bar", "elemental Sn", "solid Nb₂O₅ from the Materials Project"]}, "unpaired_electrons": {"0": 1, "-1": 0}}, "structure": {"cell": {"a": 17.168, "b": 4.892, "c": 5.586, "beta": 91.4}, "sites": [["Sn", "4e", 0, 0.2273, 0.25], ["Nb", "8f", 0.1699, 0.2407, 0.6749], ["O", "8f", 0.0729, 0.0804, 0.5931], ["O", "8f", 0.1435, 0.4605, 0.9267], ["O", "8f", 0.2192, 0.0607, 0.3508]], "relaxed_in": "r²SCAN", "starting_structure": "a measured one from the Crystallography Open Database"}, "ground_state": {"method": "r²SCAN", "program": "our DFT code", "energy_above_hull_meV_per_atom": 0, "magnetic_order": "none"}, "notes_on_the_results": {"notes": ["Charges from +1 to −1 were calculated, in a supercell of 72 atoms whose images lie 10.4 Å apart. There, at one mean-value k-point, away from Γ, VASP relaxed nine defect structures with PBEsol, and then, with r²SCAN, the best at each charge that the defect held. A relaxation stops, often at its first step in the second functional, once it is predicted to gain under 4 meV more in the first or 8 meV in the second, and that gain is counted. One that runs out of steps may have up to 50 meV left. The size correction (after Kumagai and Oba) uses a static permittivity of 20 to over 200 by axis. Of three sites it is on the one that is lowest at a charge of −1, by 0.05 and 0.10 eV in PBEsol. Its other charges were started only there, and on another site its levels may differ.", "Aligned by the mean electrostatic potential, HSE06's valence-band top lies 0.28 eV below r²SCAN's, and its conduction-band bottom 0.34 eV above r²SCAN's, whose gap is 1.89 eV with the supercell's settings. These values leave out spin–orbit coupling, which hardly changes the ground state's gap. Unless it is said below, a deep level stays put while those edges move, so its depth changes by that edge's shift.", "At the level (0/−1) the hole is localised on a single Sn (one with 4 O neighbours). Its energy is taken from the orbital that it empties, in the distorted cell with that orbital filled, since r²SCAN would spread it out, and moves with the valence-band top from r²SCAN to HSE06. In our tests holes that spread this far over their neighbours came out 0.2 to 0.3 eV too deep in a cell of the usual size. It isn't known whether the defect can turn positive, since no starting structure put a second hole into the first one's distortion.", "At a charge of −1, it has 3 Nb at 1.93 to 2.09 Å, where O had 3 Nb at 1.95 to 2.20 Å. At a charge of 0 the defect has the localised hole. 40% of its orbital is on one Sn, with 15% in all on two O nearby. The Sn's 4 bonds to O, of 2.16 to 2.38 Å, shorten by between 0.10 and 0.15 Å. The Sn moves 0.21 Å relative to those neighbours.", "The following capture's numbers are only for information, and aren't settled, since the carrier is loosely trapped, and in GaN such a one's emission came out 0.8 eV too low. At a charge of 0 the defect can capture an electron from the conduction-band bottom, which frees 2.06 eV. The atoms then move, by 2.5 amu^½ Å in mass-weighted distance, and give 0.67 eV to phonons, so the emission peaks at 1.40 eV. Of that relaxation, 0.25 eV is the correction for the cell's size, mostly for the ions' polarisation beyond it. The motion and its forces are only those within the cell. By the forces that set off that motion, the phonons' mean energy is 58 meV, and so the Huang–Rhys factor is 11. That makes the band 0.46 eV wide at half its height in the cold, and 0.52 eV at 300 K. The two states' parabolas cross 0.73 eV up, which is the classical barrier to capture without light. Any error in HSE06's gap passes into these energies.", "By this method a hole also traps itself in the perfect crystal, by perhaps 0.26 eV, so no more than the rest of its depth binds it to the defect.", "With the Fermi level at the valence-band top, the formation energy is 5.08 eV at a charge of +1. By these runs that charge is never stable, and in a larger cell the defect may not keep it."]}, "run_times": {"this_property": ["Our DFT code, r²SCAN single point (18 atoms, 36 k-points): 10 s on 4 vCPUs (Intel Xeon Platinum 8488C).", "Our DFT code, HSE06 single point with band energies (18 atoms, 36 k-points, bands at 3 k-points): 58 s on 16 vCPUs (AMD EPYC).", "Our DFT code, r²SCAN single point with band energies (18 atoms, 100 k-points, bands at 4 k-points): 18 s on 4 vCPUs (AMD EPYC 9R45).", "Our DFT code, r²SCAN DFPT Γ-point phonons, permittivity and Born charges with their ground state (18 atoms, 72 k-points, 72-point k-mesh for the density and further k-points of its own for the field's response): 53 s on 16 vCPUs (Intel Xeon).", "Our DFT code, r²SCAN DFPT Γ-point phonons with their ground state (18 atoms, 270 k-points): 3.0 min on 16 vCPUs (Intel Xeon).", "pydefect, finite-size charge corrections, 15 runs: 2 to 3 s each on 4 vCPUs (Intel Xeon), summing to 33 s.", "Its runs, timed or not, include those on the perfect crystal, and any on an element, but not those behind its hull of competing phases."]}}